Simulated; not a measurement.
{"formula": "FrNa2TaSe4", "space_group": "I-42m", "property": "spin–orbit splittings at the band edges", "method": {"name": "r²SCAN with spin–orbit coupling", "program": "dft", "known_error": "In our tests on 11 semiconductors with no atom heavier than tellurium, r²SCAN's split-off energies were typically 5% under the measured ones (in Carrier and Wei, arXiv:cond-mat/0403409), while its gaps are usually too narrow, and its spin splittings have had only one test against measurement (Sakano et al., arXiv:1205.3005)."}, "notes": ["The bands, and so the gap, were made self-consistent with spin–orbit coupling, with no atom moved.", "Coordinates of k are in the reciprocal axes of the conventional cell.", "The remaining notes are on the crystal's structure and ground state.", "Nearly all the compounds of Fr from which the hull is built are copies of like elements' compounds, so a missing competing phase is likelier than usual.", "The gap in r²SCAN+rVV10 is typically 20 to 30% too narrow, by our tests."], "values": {"r²SCAN_gap_without_the_coupling_eV": 2.41, "r²SCAN_gap_with_the_coupling_eV": 2.34, "valence_top_at": "near k = (0.04, 0.04, 1)", "conduction_bottom_at": "near k = (0.01, 0.01, 1)", "valence_spin_splitting_meV": 7, "conduction_spin_splitting_meV": 2, "conduction_spin_splitting_coefficient_α_eV_Å": 0.06}, "structure": {"cell": {"a": 7.566, "c": 9.255}, "sites": [["Fr", "2a", 0, 0, 0], ["Na", "4d", 0, 0.5, 0.25], ["Ta", "2b", 0, 0, 0.5], ["Se", "8i", 0.1834, 0.1834, 0.3506]], "relaxed_in": "r²SCAN+rVV10", "starting_structure": "a guess, made by putting other elements into another crystal's structure, with its cell estimated from like compounds, by learned potentials and a fit to DFT's volumes"}, "ground_state": {"method": "r²SCAN+rVV10", "program": "dft", "energy_above_hull_meV_per_atom": 30, "magnetic_order": "none"}, "notes_on_the_results": {"notes": ["Without the coupling, neither edge is a threefold level that lies clear of the other bands, so no split-off energy is given.", "Spins at the valence edge: the band's two branches lie 6.8 meV apart. The edge lies 0.049 Å⁻¹ from the zone-boundary point k = (0, 0, 1), where time reversal makes them meet, and 4.0 meV higher than the band there. At that point the level is fourfold, or nearly, so no one linear coefficient describes it. In the directions that were tried, a step of 0.004 Å⁻¹ parts the two levels nearest the gap as an α of up to 0.12 eV Å would, which doesn't count.", "Spins at the conduction edge: the band's two branches lie 1.5 meV apart. The edge lies 0.012 Å⁻¹ from the zone-boundary point k = (0, 0, 1), where time reversal makes them meet, and under 1 meV lower than the band there. Near that point they part by 2αk, with a linear coefficient α of 0.06 eV Å across [0 0 1] and next to nothing along it. The spins turn the opposite way to k as k goes round the point, in Dresselhaus's pattern. Their component along any one axis makes up at most 50% of their squared length, with each direction of k weighted by its splitting squared. Rashba's pattern makes up 0% of the spins' squared length, with the same weights."]}, "run_times": {"this_property": ["r²SCAN single point, 2 runs (8 atoms): 9 s (45 k-points) and 19 s (144 k-points) on 4 vCPUs (AMD EPYC).", "r²SCAN single point with band energies, 3 runs (8 atoms, 45 k-points): from 11 s (bands at 7 k-points) to 23 s (bands at 37 k-points) on 4 vCPUs (AMD EPYC), summing to 49 s.", "r²SCAN+SOC single point with band energies (8 atoms, 45 k-points, with a search for the band edges over many further k-points): 82 s on 16 vCPUs (AMD EPYC).", "Together these used 27 vCPU-minutes."]}}